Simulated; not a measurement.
{"formula": "Cu2AsPO7", "space_group": "Cm", "property": "piezoelectric response", "method": {"name": "r²SCAN, from the Berry phases and stresses of strained cells, the Born charges and the vibrations at Γ, at 0 K, with those charges from Berry phases, and with the electronic permittivity in HSE06, in its magnetic order", "program": "dft", "known_error": "In our tests of r²SCAN on three crystals like wurtzite, d₃₃ was 2 to 20% from the measured one, and a soft crystal's coefficients, or those whose electrons' and atoms' parts largely cancel, can be much further off; none of those tests was on a magnet."}, "notes": ["Perturbation theory here doesn't take r²SCAN with spin, so the electronic permittivity, on which k² and g rest in part, is HSE06's. In our tests HSE06's electronic permittivity was 5% below the measured one in MnO, and 7 to 25% below PBEsol+U's in four oxides.", "The coefficients are the independent ones of one domain, in Voigt's notation, with x along a and y in the plane of a and b. e is for a held strain, and d for a free crystal. Both change sign in the inverted crystal.", "The remaining notes are on the crystal's structure and ground state.", "r²SCAN can choose the wrong magnetic order, or give one to a crystal that really has none."], "caution": "The crystal's structure or ground state is in some doubt; see the notes after the results.", "structure": {"cell": {"a": 7.025, "b": 8.171, "c": 4.745, "beta": 110.49}, "sites": [["Cu", "4b", 0, 0.1883, 0], ["As", "2a", 0.2862, 0, 0.6174], ["P", "2a", 0.6919, 0, 0.4362], ["O", "2a", 0.1159, 0, 0.2643], ["O", "2a", 0.5248, 0, 0.5888], ["O", "2a", 0.8909, 0, 0.7189], ["O", "4b", 0.1814, 0.3455, 0.2572], ["O", "4b", 0.2756, 0.169, 0.8086]], "relaxed_in": "r²SCAN", "starting_structure": "a calculated one from the Open Quantum Materials Database"}, "values": {"largest_longitudinal_e_C_per_m2": 0.28, "largest_longitudinal_d_pC_per_N": 3.7, "largest_shear_d_pC_per_N": 10.0, "size_of_hydrostatic_d_pC_per_N": 5.2, "largest_longitudinal_g_mV_m_per_N": 46.0, "largest_thickness_coupling_k2_percent": 1.0, "largest_shear_thickness_coupling_k2_percent": 1.9, "largest_clamped_film_e31f_C_per_m2": 0.49, "largest_harvesting_figure_GPa": 2.8, "e_C_per_m2": {"e11": -0.16, "e12": -0.15, "e13": -0.02, "e15": -0.04, "e24": -0.06, "e26": -0.15, "e31": 0.46, "e32": 0.3, "e33": -0.08, "e35": -0.07}, "d_pC_per_N": {"d11": -2.1, "d12": -0.8, "d13": 1.3, "d15": -0.8, "d24": 0.4, "d26": -5.7, "d31": 6.7, "d32": 1.9, "d33": -3.7, "d35": -0.7}, "elastic_constants_GPa": {"C11": 97.4, "C12": 46.1, "C13": 74.1, "C22": 251, "C23": 128, "C33": 215, "C44": 75.4, "C55": 60.9, "C66": 28.0, "C15": 17.4, "C25": 33.7, "C35": 57.8, "C46": 16.4}}, "ground_state": {"method": "r²SCAN", "program": "dft", "energy_above_hull_meV_per_atom": 8, "magnetic_order": "antiferromagnetic"}, "notes_on_the_results": {"notes": ["The longitudinal e is largest in size along (x, y, z) = (−0.77, 0.49, 0.40), at +0.28 C/m². Of that, +0.02 comes from the electrons with the atoms held, and +0.26 from the atoms' shifts, to which the vibration at 93 cm⁻¹ (43% Cu and 43% O, by kinetic energy) gives +0.20.", "A plate's most nearly longitudinal thickness vibration has a coupling k² of up to 1.0%, with the plate's normal along (x, y, z) = (−0.88, 0.39, 0.27). Along it, the static permittivity with the cell held is 9.1, and the stiffness against stretching is 91 GPa. A shear thickness vibration's k² is up to 1.9%, with the normal along (x, y, z) = (−0.42, 0.68, 0.60). Its motion is along (x, y, z) = (0.83, −0.31, 0.46), with an e of 0.27 C/m² in size and a stiffness at zero field of 42.2 GPa. The static permittivity along that normal is 9.9.", "In a film that its substrate holds in the plane, the transverse coefficient e₃₁,f, which is the charge on its faces for a stretch in the plane, is up to 0.49 C/m² in size, with the film's normal along (x, y, z) = (−0.26, −0.26, 0.93). With that normal, e₃₁,f is +0.49 C/m² for a stretch along (x, y, z) = (0.88, 0.32, 0.34), against +0.33 for one across that. Of the +0.49, +0.03 comes from the electrons with the atoms held, and +0.46 from the atoms' shifts, to which the vibration at 93 cm⁻¹ (43% Cu and 43% O, by kinetic energy) gives +0.43. The harvesting figure e₃₁,f²/ε is up to 2.8 GPa, with the normal along (x, y, z) = (0.05, 0.28, 0.96), where e₃₁,f is 0.48 C/m² in size and the film's relative permittivity is 9.4.", "In size, the largest longitudinal d is 3.7 pC/N, along (x, y, z) = (−0.03, 0.00, 1.00). The largest voltage coefficient g of a plate with electrodes on its faces, which is d over the free crystal's permittivity, both along its normal, is 46.0 mV m/N, along (x, y, z) = (−0.74, 0.64, 0.19). The largest shear coefficient of any cut is 10.0 pC/N in size, with the field along (x, y, z) = (−0.63, 0.00, 0.77), and the shear in a plane that contains the field. The hydrostatic coefficient, which is the polarisation that an equal pressure on all sides gives, is 5.2 pC/N in size.", "For comparison, the crystal was relaxed again and calculated wholly in PBEsol, with a U of 7 eV on Cu. Its volume there is 0.3% smaller. Its gap on the k-mesh is then 2.01 eV. That gives a largest longitudinal e of 0.23 C/m² and d of 4.8 pC/N. That relaxation, and any run in PBEsol with phonons or Berry phases, count in this record's times, but not in its values.", "The remaining notes are on the crystal's structure and ground state.", "The crystal's relaxation moved far from the starting structure.", "Without a U, the gap in r²SCAN of a compound with moments on an open d shell can be several times too narrow."]}, "run_times": {"this_property": ["r²SCAN finite-difference Γ-point phonons with their ground state (22 atoms, 108 k-points, spin-polarised): 19 min on 16 vCPUs (Intel Xeon).", "r²SCAN single point with Berry-phase polarisation, 48 runs (22 atoms, spin-polarised): from 13 s (140 k-points) to 3.8 min (240 k-points) on 16 vCPUs, summing to 61 min.", "HSE06 single point (22 atoms, 36 k-points, spin-polarised): 47 s on 16 vCPUs (AMD EPYC).", "HSE06 DFPT permittivity and Born charges with their ground state (22 atoms, 36 k-points, further k-points of its own for the field's response, spin-polarised): 8.5 min on 32 vCPUs (Intel Xeon).", "PBEsol+U single point, 4 runs (22 atoms, spin-polarised): from 14 s to 33 s (both of those: 24 k-points, light settings) on 4 vCPUs (Intel Xeon), summing to 1.7 min.", "PBEsol+U single point (22 atoms, 168 k-points, spin-polarised): 15 s on 16 vCPUs (AMD EPYC).", "PBEsol+U search for the lowest filling of the orbitals, 2 runs (22 atoms, 12 k-points, spin-polarised, light settings): 13 to 39 s each on 4 vCPUs (Intel Xeon).", "PBEsol+U relaxation (22 atoms, 40 k-points, spin-polarised, 8 steps): 48 s on 16 vCPUs (Intel Xeon).", "PBEsol+U single point with band energies, 3 runs (22 atoms, 168 k-points, spin-polarised): from 15 s (bands at 10 k-points) to 29 s (bands at 109 k-points) on 16 vCPUs (AMD EPYC), summing to 64 s.", "PBEsol+U DFPT Γ-point phonons, permittivity and Born charges with their ground state (22 atoms, 60 k-points, further k-points of its own for the field's response, spin-polarised): 4.3 min on 16 vCPUs (Intel Xeon).", "PBEsol+U single point with Berry-phase polarisation, 5 runs (22 atoms, 72 k-points, spin-polarised): 49 to 53 s each on 4 vCPUs (Intel Xeon), summing to 4.2 min.", "PBEsol+U single point with Berry-phase polarisation, 4 runs (22 atoms, 72 k-points, spin-polarised): 11 to 62 s each on 16 vCPUs, summing to 1.9 min.", "Together these used 29 vCPU-hours."]}}